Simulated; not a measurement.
{"formula": "V2Fe3Zn2", "space_group": "Cmmm", "property": "magnetic moments under pressure", "method": {"name": "r²SCAN, from cells of slightly less and more volume with the shape and atoms relaxed, at 0 K", "program": "dft", "known_error": "In our tests of r²SCAN on three strongly magnetic metals, the net moment's fall with pressure was within 12% of the measured one in two of them, but three times too small in YFe₂, and in 29 crystals whose d ln m/d ln V was 1 or more, another meta-GGA found no magnetic order in half, and typically differed by a factor of two in the rest."}, "notes": ["The remaining notes are on the crystal's structure and ground state.", "r²SCAN puts the magnetic metals Cr, Fe and Co too low in energy beside many of their compounds, so one that has been made can seem unstable, most of all where that element is among its competing phases.", "r²SCAN can give a metal moments that are too large, or that the real one lacks, and can choose the wrong order."], "caution": "Some of these results are doubtful; see the notes after them.", "values": {"log_moment_slope_with_log_volume": 1.76, "hydrostatic_bulk_modulus_GPa": 116}, "structure": {"cell": {"a": 2.961, "b": 21.174, "c": 2.953}, "sites": [["V", "4i", 0, 0.0694, 0], ["Fe", "2c", 0.5, 0, 0.5], ["Fe", "4j", 0, 0.3679, 0.5], ["Zn", "4i", 0, 0.2013, 0]], "relaxed_in": "r²SCAN", "starting_structure": "a calculated one from the Alexandria database"}, "ground_state": {"method": "r²SCAN", "program": "dft", "energy_above_hull_meV_per_atom": 149, "magnetic_order": "antiferromagnetic"}, "notes_on_the_results": {"notes": ["With 2% less and more volume (steps of 0.02 in ln V), and the shape and atoms relaxed, in the same magnetic order, the pressure changes by +2.41 and −2.24 GPa, which is a bulk modulus of 116 GPa. Each 1% of volume changes a by 0.32%, b by 0.31% and c by 0.37%.", "The integral of the spin density's size, which is 1.58 μB per atom, changes by −3.65% when squeezed and by +3.38% when stretched, so d ln m/d ln V is 1.76.", "Its elastic constants didn't settle whether the structure is mechanically stable, and these results are for it with its symmetry kept."]}, "run_times": {"this_property": ["r²SCAN relaxation in a fixed cell, 8 runs (14 atoms, 504 k-points, spin-polarised): from 19 s (2 steps) to 73 s (4 steps) on 16 vCPUs, summing to 5.1 min."]}}